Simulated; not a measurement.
{"subject": "Diffusion of one Si adatom on Pt(111)", "series": ["Adatoms on Pt(111), in which the adatom changes", "Si adatoms on metals' close-packed faces, in which the substrate's metal changes"], "substrate": "The cell has Pt₆₄ and one adatom, in 11.10 × 11.10 Å at 60°, and is 22.3 Å high. It was cut from the fcc crystal (a = 3.926 Å in r²SCAN+rVV10), with close-packed rows along x, and its lowest 32 atoms are held. The clean slab was relaxed in each semilocal method, also from one random shake, which found nothing lower by over 0.02 eV. No other reconstruction was tried, whatever the real face does.", "method": {"r²SCAN+rVV10": "Plane-wave PAW in the DFT code, with a cutoff of 570 eV (the middle of a smooth one), 3 × 3 k-points centred on Γ, Gaussian smearing of 0.15 eV extrapolated to zero, and a dipole correction. Sites and saddles were run without spin, unless a test of each found a lower magnetic state. Each site and saddle is converged to 0.03 eV/Å on DFT's own forces, and each saddle's DFT curvature along its path is negative or nearly zero, unless a doubt says otherwise. Forces had an SCF tolerance of 1e-6 eV an atom, which is looser than the default. Each energy had the default, and the program's search for lower electronic states.", "PBEsol": "Converged in the same way at its own lattice constant (-0.2%), with a cutoff of 420 eV. Its points began at r²SCAN+rVV10's, and it had no search of its own for other sites or paths.", "RPBE": "Converged in the same way at its own lattice constant (+1.7%), with a cutoff of 420 eV. Its points began at r²SCAN+rVV10's, and it had no search of its own for other sites or paths.", "search": "The learned potential PET-MAD-S v1.6.0 and then PET-OMAD-S v1.0.0, corrected to this case's 16 r²SCAN+rVV10 points, proposed the structures. From 6 unlike places it found 2 sites and traced 1 path between sites, and 4 exchanges with one surface atom, of which DFT followed the lowest if it came within about 0.6 eV of the hops. Every energy here is DFT's, but which sites a saddle joins, and the stability of each point in other directions, rest on that corrected potential. An exchange that DFT didn't follow can still end far below the adatom's lowest site.", "left_out": "The energies have no zero-point or thermal part, and no spin–orbit coupling. The cell is neutral, and the surface has no defects but those named."}, "known_errors": ["Against 87 measured barriers on flat faces, mostly of metals, r²SCAN+rVV10's median error is 26% (0.08 eV), more often too high than too low, which misses our mark of 20%. Between cases that share an adatom or a substrate and differ by over 0.1 eV, it has the right order in 169 of 186 pairs, with a mean error of 47% of the mean difference. The measurements have errors too, and those of different laboratories sometimes differ severalfold. On the 67 that all three have, the median errors are 25% in r²SCAN+rVV10, 26% in PBEsol and 19% in RPBE.", "Against 26 measured adsorption energies of metal atoms, nearly all on metals, r²SCAN+rVV10's median error is 26% (0.53 eV; always guessing the measured median gives 15%), and it binds too strongly in 21. That misses our mark of 10%.", "A harder search from other starts, begun on another potential, was made for 24 random cases of this sort. It changed none of 31 barriers by over 0.03 eV, and 2 more had a value in only one of the searches. Rearranged structures are only met by chance, and it met one over 0.1 eV below the usual search's lowest in 1 of those cases. In one its lowest site was 1.6 eV (20%) higher.", "In 15 random cases on flat metals, two more layers with a finer k-mesh and more vacuum changed barriers by a mean of 0.01 eV (2% of their mean size) and at most 0.03 eV, and adsorption energies by a mean of 0.04 eV (1% or less of their mean size) and at most 0.14 eV. In 1 case the larger cell gave no barrier. In one more the two cells' lowest sites were unlike structures, 2.8 eV apart.", "In 11 random cases on flat metals, a wider cell changed barriers by a mean of 0.01 eV (3% of their mean size) and at most 0.07 eV, and adsorption energies by a mean of 0.04 eV (1% of their mean size) and at most 0.11 eV. In one more the two cells' lowest sites were unlike structures, 1.1 eV apart."], "meanings": "An adsorption energy is from the clean slab and the free atom, and is negative where the atom binds. A barrier for hopping is the highest saddle on the lowest route that was found from the adatom's lowest site to a copy of it, less that site's energy. A structure counts as rearranged, and not as a site, if an atom of the slab has left its place, or if the adatom lies over 2 Å below where it would touch the slab from above (by covalent radii).", "doubts": ["Some of these results are doubtful; see the notes after them."], "energies_eV": {"barrier for hopping, in the easiest direction": {"r²SCAN+rVV10": 0.365, "PBEsol": 0.343, "RPBE": 0.329}, "adsorption energy": {"r²SCAN+rVV10": -6.481, "PBEsol": -6.542, "RPBE": -5.689}}, "agreement_between_methods": ["The barrier for hopping spans 0.036 eV among these 3 methods, or 10% of their mean size.", "The adsorption energy spans 0.853 eV among these 3 methods, or 14% of their mean size.", "They agree on the sign of each energy that more than one of them gives."], "rates_per_second": {"about": "At 25, 100, 250 and 400 °C, for crossing one copy of that saddle from the site that its barrier counts from, by transition-state theory with no tunnelling or recrossing. Every method takes r²SCAN+rVV10's prefactors, which treat the adatom alone, on a held slab, as a quantum harmonic oscillator. The prefactors haven't been checked against measurements, and an error of 0.1 eV in a barrier changes a rate 49-fold at 25 °C and 5.6-fold at 400 °C.", "hopping, in the easiest direction": {"prefactor": "5.4e12, 5.4e12, 5.4e12, 5.4e12 (from vibrations of 7.0, 7.1 and 10.6 THz at the site, and 9.2 and 10.7 THz across the saddle)", "r²SCAN+rVV10": "3.7e6, 6.3e7, 1.6e9, 9.9e9", "PBEsol": "8.6e6, 1.3e8, 2.7e9, 1.4e10", "RPBE": "1.5e7, 1.9e8, 3.6e9, 1.8e10", "fastest_over_slowest": "4.1, 3.1, 2.2, 1.9"}}, "routes_in_r²SCAN+rVV10": {"barrier for hopping, in the easiest direction": "Routes of this height span the whole plane. On the corrected potential one of them has 2 moves, of 1.6 and 1.6 Å, and advances by (1.4, -2.4) Å."}, "sites_and_saddles_in_r²SCAN+rVV10": {"lowest site": {"place": "an hcp hollow (above an atom of the second layer)", "nearest_neighbours_A": "3 Pt at 2.31", "height_over_the_clean_slab's_outermost_atom_A": 1.7, "most_displaced_atom_of_the_slab": "Pt, by 0.12 Å", "adatom's_Bader_charge_e": 1.29, "adatom's_Hirshfeld_moment_muB": 0.0, "change_in_the_work_function_eV": -0.22, "atoms_around_the_adatom_A": "Si 0.00 0.00 0.00; Pt 1.44 0.83 -1.60; Pt -1.44 0.83 -1.61; Pt 0.00 -1.67 -1.61; Pt -2.81 -1.62 -1.71; Pt 0.00 3.24 -1.71; Pt 2.81 -1.62 -1.71; Pt 0.00 0.00 -3.95"}, "saddle of the hop": {"energy_over_the_lowest_site_eV": 0.365, "place": "a bridge", "nearest_neighbours_A": "2 Pt at 2.26", "height_over_the_clean_slab's_outermost_atom_A": 1.71, "most_displaced_atom_of_the_slab": "Pt, by 0.15 Å", "adatom's_Bader_charge_e": 1.21, "adatom's_Hirshfeld_moment_muB": 0.0, "change_in_the_work_function_eV": -0.21, "adatom's_rough_share_of_the_motion_along_the_path": 0.85, "atoms_around_the_adatom_A": "Si 0.00 0.00 0.00; Pt -1.53 0.01 -1.66; Pt 1.53 0.01 -1.66; Pt 0.00 2.35 -1.58; Pt 0.00 -2.36 -1.60; Pt 0.00 -0.82 -3.96; Pt 2.82 2.43 -1.71; Pt -2.82 2.43 -1.71; Pt 2.80 -2.43 -1.72; Pt -2.80 -2.43 -1.72"}, "other site 1": {"energy_over_the_lowest_site_eV": 0.004, "place": "an fcc hollow (above no atom of the second layer)", "nearest_neighbours_A": "3 Pt at 2.31", "height_over_the_clean_slab's_outermost_atom_A": 1.74, "most_displaced_atom_of_the_slab": "Pt, by 0.13 Å", "adatom's_Bader_charge_e": 1.28, "adatom's_Hirshfeld_moment_muB": 0.0, "change_in_the_work_function_eV": -0.21, "atoms_around_the_adatom_A": "Si 0.00 0.00 0.00; Pt 1.43 -0.83 -1.62; Pt -1.43 -0.83 -1.62; Pt 0.00 1.65 -1.62; Pt 2.81 1.62 -1.74; Pt 0.00 -3.25 -1.74; Pt -2.81 1.62 -1.74"}}, "clean_surface": {"work_function_eV": {"r²SCAN+rVV10": 5.83, "PBEsol": 5.81, "RPBE": 5.55}, "top_layer's_d_band_centre_from_the_Fermi_level_eV": {"r²SCAN+rVV10": {"Pt": -2.36}}}, "free_atom": {"moment_muB": {"r²SCAN+rVV10": 2.0, "PBEsol": 2.0, "RPBE": 2.0}}, "notes_on_the_results": {"doubts": ["For the lowest site, saddle of the hop, other site 1 and clean slab, the program warned in r²SCAN+rVV10 that it couldn't rule out a lower magnetic state."]}, "run_times": ["r²SCAN+rVV10 relaxation of a bulk metal in the DFT code (1 atoms): 10 s on 8 vCPUs (AMD EPYC).", "r²SCAN+rVV10 relaxation of a clean slab (64 atoms): 1,161 s on 16 vCPUs (AMD EPYC).", "search for sites and paths on the learned potential PET-MAD-S v1.6.0 (65 atoms): 209 s on 8 vCPUs (AMD EPYC).", "r²SCAN+rVV10 single points that steer the search in the DFT code, 4 runs (65 atoms): 109 to 371 s each on 16 vCPUs (Intel Xeon).", "search for sites and paths on the learned potential PET-OMAD-S v1.0.0, corrected to the DFT points so far, 2 runs (65 atoms): 96 to 235 s each on 8 vCPUs (AMD EPYC).", "r²SCAN+rVV10 points that settle a minimum, and its search for lower states, in the DFT code, 2 runs (65 atoms): 1,786 to 2,589 s each on 16 vCPUs (Intel Xeon).", "r²SCAN+rVV10 points that settle a saddle, and its search for lower states, in the DFT code (65 atoms): 1,928 s on 16 vCPUs (Intel Xeon).", "r²SCAN+rVV10 single point of a clean slab, with the search for lower states, in the DFT code (64 atoms): 1,027 s on 16 vCPUs (AMD EPYC).", "r²SCAN+rVV10 states of a free atom in the DFT code (1 atoms): 167 s on 8 vCPUs (AMD EPYC).", "r²SCAN+rVV10 single points for the adatom's vibrations in the DFT code, 2 runs (65 atoms): 576 to 845 s each on 16 vCPUs (AMD EPYC 9755).", "PBEsol relaxation of a bulk metal in the DFT code (1 atoms): 7 s on 8 vCPUs (AMD EPYC).", "PBEsol relaxation of a clean slab, 2 runs (64 atoms): 21 to 217 s each on 16 vCPUs (AMD EPYC).", "PBEsol single point of a clean slab, with the search for lower states, in the DFT code (64 atoms): 193 s on 16 vCPUs (AMD EPYC).", "PBEsol states of a free atom in the DFT code (1 atoms): 39 s on 8 vCPUs (AMD EPYC).", "PBEsol points that settle a minimum, and its search for lower states, in the DFT code, 2 runs (65 atoms): 197 to 253 s each on 16 vCPUs (AMD EPYC).", "PBEsol points that settle a saddle, and its search for lower states, in the DFT code (65 atoms): 686 s on 16 vCPUs (Intel Xeon).", "RPBE relaxation of a bulk metal in the DFT code (1 atoms): 8 s on 8 vCPUs (AMD EPYC).", "RPBE relaxation of a clean slab, 2 runs (64 atoms): 15 to 217 s each on 16 vCPUs (AMD EPYC).", "RPBE single point of a clean slab, with the search for lower states, in the DFT code (64 atoms): 237 s on 16 vCPUs (AMD EPYC).", "RPBE states of a free atom in the DFT code (1 atoms): 31 s on 8 vCPUs (AMD EPYC).", "RPBE points that settle a minimum, and its search for lower states, in the DFT code, 2 runs (65 atoms): 237 to 287 s each on 16 vCPUs (AMD EPYC, Intel Xeon).", "RPBE points that settle a saddle, and its search for lower states, in the DFT code (65 atoms): 678 s on 16 vCPUs (Intel Xeon)."]}